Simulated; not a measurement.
{"formula": "Cs2SiF6", "space_group": "Fm-3m", "property": "orbital make-up of the electronic states", "method": {"name": "r²SCAN, with Löwdin's projections of the states", "program": "our DFT code", "known_error": "In our tests on 61 crystals, our DFT code and VASP agreed within 0.05 eV on a centre and 1 point on a share nine times in ten, but another choice of orbitals often changes a share by 10 to 60% of itself, and typically moves a centre by 0.1 eV, or by 0.3 for an early metal's d and 0.7 for a metal's p."}, "notes": ["Our DFT code projects the states on free atoms' orbitals, made orthogonal by Löwdin's method, and our own script averages over energy, so counts and shares are approximate.", "A shell's centre is the mean energy of the middle 80% of its filled states, over all its element's atoms, and its marks are the means around their 10% and 90% points. Its count includes its share of the bonds, so a formally empty shell has one too.", "What a shell has below the lowest energy that is counted, as in the 2s bands of N, O and F, is left out, so its count can be short.", "Energies are from the valence-band top, and states are counted down to −12 eV, or −17 for Cs 5p. A shell may have gaps between its marks, so its centre is a mean and needn't be a level. Weight in a distant band can pull a mark far out, and the centre too.", "The shares of the highest filled and the lowest empty state are means over any states that are degenerate with them. Those within 0.3 eV can differ, since a flatter band nearby can outweigh that state.", "The empty d shell of Cs isn't projected on, so the other atoms' shares take in part of that weight.", "These states are calculated without spin–orbit coupling, which would split Cs 5p.", "The remaining notes are on the crystal's structure and ground state.", "The gap of a halide in r²SCAN is typically 25 to 35% too narrow, by our tests."], "caution": "Some of these results are doubtful; see the notes after them.", "values": {"filled_shells": {"Cs 5p": {"electrons_per_atom": 6.0, "centre_eV": -4.03, "lower_mark_eV": -4.4, "upper_mark_eV": -2.6}, "Si 3p": {"electrons_per_atom": 0.6, "centre_eV": -3.73, "lower_mark_eV": -4.3, "upper_mark_eV": -3.3}, "F 2p": {"electrons_per_atom": 5.7, "centre_eV": -1.56, "lower_mark_eV": -4.1, "upper_mark_eV": 0.0}}, "shares_within_0.3_eV_of_the_valence_band_top_percent": {"F 2p": 99, "the rest": 1}, "shares_within_0.3_eV_of_the_conduction_band_bottom_percent": {"F 2p": 1, "the rest": 98}, "shares_of_the_highest_filled_state_percent": {"F 2p": 100}, "shares_of_the_lowest_empty_state_percent": {"F 2p": 1, "the rest": 99}}, "structure": {"cell": {"a": 8.885}, "sites": [["Cs", "8c", 0.25, 0.25, 0.25], ["Si", "4a", 0, 0, 0], ["F", "24e", 0.1913, 0, 0]], "relaxed_in": "r²SCAN", "starting_structure": "a measured one from the Crystallography Open Database"}, "ground_state": {"method": "r²SCAN", "program": "our DFT code", "energy_above_hull_meV_per_atom": 0, "magnetic_order": "none"}, "notes_on_the_results": {"notes": ["The highest energy at which Cs 5p holds most of the states is −3.68 eV, with no empty range between that and the next filled states.", "The rest of the states lies in shells that aren't named, such as most elements' outer s, or in no orbital, as between the atoms. At the conduction-band bottom it is so large that the named shells are a poor description. Most metals' empty p shells aren't projected on, so their neighbours' counts and shares take in part of that weight.", "The remaining notes are on the crystal's structure and ground state.", "Only estimates put some other structures of this formula higher, so one may still be lower. They rest partly on a stored DFT result in VASP's r²SCAN, shifted by a fit to the scale of our DFT code's r²SCAN, and partly on a structure that a learned potential relaxed, and DFT didn't."]}, "run_times": {"this_property": ["Our DFT code, r²SCAN single point with density of states (9 atoms, 5×5×5 k-mesh, 11×11×11 k-mesh for the density of states): 5 s on 16 vCPUs (AMD EPYC)."]}}